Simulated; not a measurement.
{"formula": "BaSrCaMgSi2O8", "space_group": "P3m1", "property": "surface energy and band edges", "of": {"face": "(1 0 -1 1)", "terminations": ["half a plane of Mg, with SrO2 at 0.66 Å beneath it as cut", "half a plane of Mg, with CaO2 at 0.66 Å beneath it as cut"]}, "method": {"name": "r²SCAN on a slab, with HSE06 for the band edges that are marked so", "program": "dft", "known_error": "We haven't tested such a face's values against measurement."}, "notes": ["The cut leaves half of one plane on each side, and a face that ends in a whole plane can have very different values.", "The cut breaks 8.7 Ba–O (2.77 to 3.15 Å), 6.6 Ca–O (2.26 to 2.73 Å), 6.6 Mg–O (2.06 Å) and 6.6 Sr–O (2.35 to 2.74 Å) bonds per nm², for the two new faces together.", "The slab's two sides differ, so its energy and stress are their means, and any pair of numbers is in the order of the terminations.", "The slab is bare and stoichiometric. A learned potential (PET-OMat) chose its cut and starting positions, from which r²SCAN relaxed it, with its middle held. A reconstruction may have been missed.", "The remaining notes are on the crystal's structure and ground state.", "The gap in r²SCAN is typically 20 to 30% too narrow, by our tests."], "caution": "Some of these results are doubtful; see the notes after them.", "values": {"mean_surface_energy_J_per_m2": 1.26, "ionisation_energy_eV": null, "electron_affinity_eV": null, "mean_tensile_surface_stress_averaged_over_directions_N_per_m": 0.2, "outer_atoms_move_out_from_slab_middle_A": [{"Mg": -0.4}, {"Mg": -0.45}]}, "structure": {"cell": {"a": 5.463, "c": 6.908}, "sites": [["Ba", "1a", 0, 0, 0], ["Sr", "1b", "1/3", "2/3", 0.3441], ["Ca", "1c", "2/3", "1/3", 0.6645], ["Mg", "1a", 0, 0, 0.5009], ["Si", "1b", "1/3", "2/3", 0.7739], ["Si", "1c", "2/3", "1/3", 0.2262], ["O", "1b", "1/3", "2/3", 0.0046], ["O", "1c", "2/3", "1/3", 0.9923], ["O", "3d", 0.1747, 0.8253, 0.6783], ["O", "3d", 0.8247, 0.1753, 0.3231]], "relaxed_in": "r²SCAN", "starting_structure": "a calculated one from the Materials Project", "slab": {"atoms": 140, "thickness_A": 19.5, "surface_cell": {"a": 8.81, "b": 10.93, "gamma": 108.1}}}, "ground_state": {"method": "r²SCAN", "program": "dft", "energy_above_hull_meV_per_atom": 14, "magnetic_order": "none"}, "notes_on_the_results": {"notes": ["Once relaxed, the slab seems to have an electric field inside, which tilts its levels from one face to the other. So its levels are unreliable, and aren't given as values.", "Relaxing moves O atoms by up to 1.5 Å, so the values are of a face that has rearranged, and may no longer end as it was cut.", "Relaxed in a learned potential, the crystal itself gains a little by distorting, which may have lowered this surface energy by up to 0.06 J/m²."]}, "run_times": {"this_property": ["The learned potential PET-OMat, first guess at the structure, which DFT may not use (14 atoms): 9 s on 4 vCPUs (AMD EPYC).", "The learned potential PET-OMat, screening and relaxations of candidate slabs, 4 runs (at most 128 atoms): from 2.9 min (1 face) to 9.8 min (12 faces) on 16 vCPUs, summing to 21 min.", "r²SCAN relaxation in a fixed cell, 6 runs (cell with vacuum): from 23 s (56 atoms, 6 k-points, 7 steps) to 2.0 min (140 atoms, 6 k-points, 8 steps) on 16 vCPUs, summing to 6.1 min.", "r²SCAN single point, 12 runs: from 20 s (84 atoms, 4 k-points, cell with vacuum) to 17 min (140 atoms, 35 k-points, cell with vacuum) on 16 vCPUs, summing to 33 min.", "r²SCAN single point, 5 runs: from 17 s (14 atoms, 81 k-points) to 63 s (28 atoms, 48 k-points) on 4 vCPUs (Intel Xeon), summing to 3.5 min.", "r²SCAN single point with band energies, 3 runs (bands at 17 k-points, cell with vacuum): from 3.5 min (84 atoms, 9 k-points) to 10 min (140 atoms, 6 k-points) on 16 vCPUs (Intel Xeon), summing to 21 min.", "r²SCAN single point with band energies (14 atoms, 36 k-points, bands at 1 k-point): 12 s on 4 vCPUs (Intel Xeon).", "HSE06 single point with band energies (14 atoms, 36 k-points, bands at 1 k-point): 23 s on 16 vCPUs (Intel Xeon).", "HSE06 single point, 2 runs (4 k-points, cell with vacuum): 1.7 min (84 atoms) and 1.8 min (56 atoms) on 16 vCPUs.", "Together these used 23 vCPU-hours.", "These runs were for 4 cuts of its faces together."]}}